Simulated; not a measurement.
{"formula": "As2Se3", "space_group": "C2/m", "property": "core-level binding energy in X-ray photoemission", "of": {"line": "Se 3d5/2"}, "method": {"name": "HSE06 without the valence electrons' spin–orbit coupling, with a core electron taken out of one atom in a supercell of 50 atoms, and the valence electrons relaxed (ΔSCF)", "program": "dft", "known_error": "In our tests without moments, this calculation in HSE06 put 15 measured lines of elements past Ti too low by 0.4 to 2.8 eV, so only differences between one element's crystals should be set against measurements."}, "notes": ["The hole leaves the supercell charged. The DFT code adds 0.11 eV for its periodic images, with the electrons' permittivity of 10.7 to 22.6 that it gives in r²SCAN.", "Counted from the valence band's top, an energy tells as much of that top as of the atom's charge, and a spectrum that is counted from the Fermi level would lie higher.", "The sites of Se are numbered as the structure lists them, and a value without a site is the mean over its atoms.", "The energies are the calculation's own, with no measured line to set their scale. In the supercell, the DFT code's search for a lower state of the electrons was off. Satellites, vibrations and surfaces are left out.", "The remaining notes are on the crystal's structure and ground state.", "The measured crystal that matches it was made under high pressure, and may be only metastable at normal pressure.", "A real form can lie above another if it is made at high pressure or temperature. DFT can also misrank two forms, as r²SCAN puts rutile above anatase, and hcp Co above bcc."], "caution": "The crystal's structure or ground state is in some doubt; see the notes after the results.", "structure": {"cell": {"a": 13.679, "b": 3.734, "c": 9.503, "beta": 94.74}, "sites": [["As", "4i", 0.1154, 0, 0.4328], ["As", "4i", 0.2955, 0, 0.8623], ["Se", "4i", 0.1309, 0, 0.9661], ["Se", "4i", 0.2728, 0, 0.3346], ["Se", "4i", 0.4665, 0, 0.7111]], "relaxed_in": "r²SCAN+rVV10", "starting_structure": "a measured one from the Crystallography Open Database"}, "values": {"binding_energy_from_the_valence_band_top_eV": 52.86, "binding_energy_from_the_valence_band_top_by_site_eV": {"Se1": 52.77, "Se2": 52.82, "Se3": 53.0}, "counted_from": "the valence band's top"}, "ground_state": {"method": "r²SCAN+rVV10", "program": "dft", "energy_above_hull_meV_per_atom": 14, "magnetic_order": "none"}, "notes_on_the_results": {"notes": ["The same calculation in plain r²SCAN gives a mean of 54.03 eV. Part of that difference is the core's own, and alike in all of the element's crystals.", "The remaining notes are on the crystal's structure and ground state.", "The crystal lies 14 meV per atom above another structure of this formula, a measured one (COD 9011471) in space group P2_1/c, whose strongest bonds, judged by their lengths, form layers.", "At its size, the gap in r²SCAN+rVV10 is typically 20 to 40% too narrow, by our tests, and can be under half the real one."]}, "run_times": {"this_property": ["HSE06 single point (10 atoms, 40 k-points): 23 s on 16 vCPUs (AMD EPYC).", "r²SCAN DFPT permittivity and Born charges with their ground state (10 atoms, 144 k-points, further k-points of its own for the field's response): 85 s on 16 vCPUs (AMD EPYC).", "pydefect, image-charge correction: 2 s on 4 vCPUs (AMD EPYC).", "HSE06 ΔSCF core-level binding energy from a ground state and a spin-polarised core-hole run, 3 runs (50 atoms, 8 k-points): 22 to 63 min each on 32 vCPUs, summing to 2.4 h.", "r²SCAN+rVV10 single point (10 atoms, 40 k-points): 8 s on 4 vCPUs (AMD EPYC).", "r²SCAN single point (10 atoms, 40 k-points): 12 s on 4 vCPUs (Intel Xeon).", "r²SCAN ΔSCF core-level binding energy from a ground state and a spin-polarised core-hole run, 3 runs (50 atoms, 8 k-points): 2.2 to 2.4 min each on 16 vCPUs (AMD EPYC), summing to 6.9 min.", "Together these used 78 vCPU-hours."]}}